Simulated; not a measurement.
{"formula": "K2MnS2", "space_group": "Ibam", "property": "phonon spectrum", "method": {"name": "harmonic phonons by finite displacements in r²SCAN+rVV10", "program": "The DFT code for the forces and phonopy 4.13 for the interpolation, with our own scripts for the force constants and sums", "known_error": "In our tests of r²SCAN on magnetic insulators, mostly with a U, the highest optical frequency at Γ, without any longitudinal shift, was typically 1% from the measured one and at worst 35% (17 crystals), and the entropy, which lacks the spins' part, up to 22% too low (4)."}, "notes": ["The force constants are from frozen waves at 5 distinct wavevectors, on a superlattice that is at least 12 Å across.", "The LO–TO splitting is from Born charges and ε∞ found by perturbation theory with PBEsol+U, on the crystal as relaxed in PBEsol+U, with a U of 3.9 eV on Mn, so the longitudinal modes and the highest frequency are less sure than the rest.", "The optical frequencies at Γ are without the shift of the longitudinal modes.", "The sums over the modes are given whether or not the crystal survives to each temperature, and leave out anharmonicity, thermal expansion and the spins' part.", "An instability between the calculated wavevectors could be missed, as could a weak one to a uniform strain.", "The Debye temperature is that of a Debye spectrum with the same mean frequency, and can lie far from the usual one, which rests on the sound waves.", "The dispersion's lines are in the reciprocal axes of the conventional cell, and run from Γ up to the wave that doubles the primitive cell. A point with * is interpolated, which is least sure for the lowest branches, and can make a real mode imaginary. At ζ = 0 the longitudinal modes have their shift for that direction.", "Wavevectors q are in the reciprocal axes of the conventional cell. After ≡ comes the shortest equivalent one.", "The remaining notes are on the crystal's structure and ground state.", "Without a U, the gap in r²SCAN+rVV10 of a compound with moments on an open d shell can be several times too narrow.", "r²SCAN+rVV10 can choose the wrong magnetic order, or give one to a crystal that really has none."], "structure": {"cell": {"a": 6.86, "b": 12.575, "c": 6.055}, "sites": [["K", "8j", 0.1564, 0.3527, 0], ["Mn", "4a", 0, 0, 0.25], ["S", "8j", 0.195, 0.1035, 0]], "relaxed_in": "r²SCAN+rVV10", "starting_structure": "a measured one from the Crystallography Open Database"}, "values": {"has_imaginary_modes": false, "highest_frequency_cm-1": 329, "optical_frequencies_at_gamma_cm-1": [92, 96, 99, 110, 112, 114, 120, 121, 122, 128, 129, 131, 132, 134, 147, 162, 169, 178, 181, 250, 254, 254, 257, 294, 294, 299, 313], "highest_longitudinal_frequency_at_gamma_cm-1": 329, "frequencies_at_zone_boundary_cm-1": {"q = (0, 0, 1) ≡ (0, 1, 0)": [30, 31, 43, 79, 89, 92, 108, 113, 113, 114, 121, 126, 131, 136, 144, 146, 146, 148, 150, 166, 174, 179, 249, 253, 256, 259, 301, 304, 312, 322], "q = (1/2, 1/2, 0)": [48, 51, 53, 73, 78, 92, 92, 97, 114, 117, 120, 126, 127, 134, 139, 140, 149, 154, 169, 170, 179, 184, 249, 254, 254, 258, 292, 304, 317, 321], "q = (0, 1/2, 1/2)": [67, 67, 81, 81, 88, 88, 103, 103, 109, 109, 124, 124, 134, 134, 143, 143, 148, 148, 154, 154, 171, 171, 255, 255, 277, 277, 294, 294, 307, 307], "q = (1/2, 0, 1/2)": [68, 68, 73, 73, 85, 85, 94, 94, 107, 107, 117, 117, 127, 127, 149, 149, 156, 156, 163, 163, 177, 177, 256, 256, 276, 276, 298, 298, 299, 299]}, "dispersion_cm-1": {"(ζ, 0, 0)": {"ζ = 0": [0, 0, 0, 93, 96, 99, 110, 112, 114, 120, 121, 122, 128, 129, 131, 132, 147, 162, 169, 170, 179, 181, 250, 254, 254, 257, 294, 299, 313, 328], "ζ = 1/2*": [41, 50, 55, 76, 79, 86, 93, 96, 105, 121, 126, 128, 129, 134, 134, 140, 151, 155, 168, 173, 178, 183, 249, 253, 255, 258, 294, 305, 315, 321], "ζ = 1": [30, 31, 43, 79, 89, 92, 108, 113, 113, 114, 121, 126, 131, 136, 144, 146, 146, 148, 150, 166, 174, 179, 249, 253, 256, 259, 301, 304, 312, 322]}, "(0, ζ, 0)": {"ζ = 0": [0, 0, 0, 92, 96, 99, 112, 113, 114, 120, 121, 122, 128, 129, 131, 132, 135, 147, 169, 178, 181, 185, 250, 254, 254, 257, 293, 299, 313, 329], "ζ = 1/2*": [21, 23, 59, 63, 93, 101, 101, 114, 117, 121, 121, 123, 127, 131, 134, 136, 147, 147, 162, 172, 177, 182, 249, 254, 255, 258, 297, 301, 312, 325], "ζ = 1": [30, 31, 43, 79, 89, 92, 108, 113, 113, 114, 121, 126, 131, 136, 144, 146, 146, 148, 150, 166, 174, 179, 249, 253, 256, 259, 301, 304, 312, 322]}, "(0, 0, ζ)": {"ζ = 0": [0, 0, 0, 92, 96, 99, 110, 112, 114, 121, 122, 128, 129, 131, 132, 134, 135, 147, 162, 169, 178, 181, 250, 254, 254, 293, 294, 299, 313, 320], "ζ = 1/2*": [54, 63, 85, 87, 93, 93, 94, 107, 111, 112, 117, 123, 127, 140, 143, 144, 147, 150, 156, 158, 166, 173, 255, 255, 277, 280, 292, 297, 300, 310], "ζ = 1": [30, 31, 43, 79, 89, 92, 108, 113, 113, 114, 121, 126, 131, 136, 144, 146, 146, 148, 150, 166, 174, 179, 249, 253, 256, 259, 301, 304, 312, 322]}}, "density_of_states": {"bin_width_cm-1": 20, "percent_of_modes": [0, 1, 4, 7, 11, 11, 15, 11, 12, 1, 0, 0, 9, 4, 6, 7, 1]}, "mean_frequency_cm-1": 162, "mean_frequency_by_element_cm-1": {"K": 117, "Mn": 175, "S": 201}, "debye_temperature_of_the_mean_frequency_K": 312, "widest_gap_cm-1": 64, "branch_groups": [{"branches": 22, "range_cm-1": [0, 185], "kinetic_energy_percent": {"K": 54, "S": 28, "Mn": 18}}, {"branches": 8, "range_cm-1": [249, 329], "kinetic_energy_percent": {"S": 73, "Mn": 26}}], "zero_point_energy_meV_per_atom": 30.2, "vibrational_free_energy_meV_per_atom": {"50 K": 30, "100 K": 25, "200 K": 5, "298 K": -26, "600 K": -165, "1000 K": -409}, "vibrational_entropy_J_per_K_mol_atoms": {"50 K": 4.1, "100 K": 12.5, "200 K": 25.9, "298 K": 35.0, "600 K": 51.9, "1000 K": 64.5}, "isochoric_heat_capacity_J_per_K_mol_atoms": {"50 K": 8.1, "100 K": 16.2, "200 K": 21.9, "298 K": 23.5, "600 K": 24.6, "1000 K": 24.8}, "isochoric_specific_heat_at_298_K_J_per_g_K": 0.595, "mean_on_site_force_constant_N_per_m": {"K": 35, "Mn": 123, "S": 91}, "rms_displacement_along_one_axis_at_298_K_Å": {"K": 0.148, "Mn": 0.118, "S": 0.132}, "rms_displacement_along_one_axis_at_0_K_Å": {"K": 0.065, "Mn": 0.05, "S": 0.06}, "rms_displacement_by_axis_at_298_K_Å": {"K": {"a": 0.153, "b": 0.149, "c": 0.141}, "Mn": {"a": 0.119, "b": 0.126, "c": 0.108}, "S": {"a": 0.144, "b": 0.135, "c": 0.117}}}, "ground_state": {"method": "r²SCAN+rVV10", "program": "dft", "energy_above_hull_meV_per_atom": 0, "magnetic_order": "antiferromagnetic"}, "notes_on_the_results": {"notes": ["The zone's boundary is listed only where a wave doubles the cell. The softest mode there has 35% of its kinetic energy on K, 34% on S and 31% on Mn, and moves the atoms mostly along c.", "The forces are those of its calculated antiferromagnetic order at 0 K."]}, "run_times": {"this_property": ["r²SCAN+rVV10 single point, 42 runs (spin-polarised): from 11 s (10 atoms, 64 k-points) to 27 s (20 atoms, 32 k-points) on 16 vCPUs (AMD EPYC), summing to 14 min.", "PBEsol+U single point, 2 runs (10 atoms, spin-polarised): 12 s (32 k-points) and 22 s (147 k-points) on 4 vCPUs (AMD EPYC).", "PBEsol+U relaxation (10 atoms, 32 k-points, spin-polarised, 5 steps): 19 s on 4 vCPUs (AMD EPYC).", "PBEsol+U single point with band energies (10 atoms, 147 k-points, bands at 66 k-points, spin-polarised): 13 s on 16 vCPUs (AMD EPYC).", "PBEsol+U single point with band energies (10 atoms, 147 k-points, bands at 12 k-points, spin-polarised): 21 s on 4 vCPUs (AMD EPYC).", "PBEsol+U DFPT permittivity and Born charges with their ground state (10 atoms, 72 k-points, further k-points of its own for the field's response, spin-polarised): 23 s on 16 vCPUs (AMD EPYC).", "phonopy, phonon spectrum and thermal properties from given force constants (10 atoms): 4 s on 4 vCPUs (AMD EPYC).", "phonopy, phonon density of states from given force constants (10 atoms): 3 s on 4 vCPUs (AMD EPYC).", "phonopy, phonon dispersion from given force constants (10 atoms): 2 s on 4 vCPUs (AMD EPYC).", "Together these used 4.0 vCPU-hours."]}}